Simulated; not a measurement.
{"formula": "Mg2Pd3Si", "space_group": "Cmmm", "property": "relaxed structure and formation energy", "method": {"name": "r²SCAN", "program": "dft", "known_error": "On alloys and other crystals with few anions or none in our tests, it missed measured formation enthalpies by 0.05 eV per atom and volumes by 1.5% on average. Its competing phases and elements may have used any of our builds. Put on one zero, their energies agreed within 0.13 meV per atom in nine of ten, but about one magnetic run in fifty ended in another state."}, "notes": ["A learned potential took the relaxation's first steps, and DFT finished it. No distortion of lower symmetry was looked for, except any that an order of spins or orbitals brings, so the crystal may be unstable against one.", "The hull is built from a list of measured and predicted phases of these elements, in the same method. Most of those were relaxed by a learned potential and then loosely by DFT, which in a few left the potential's cell as it was.", "In our tests the cohesive energies of 22 transition metals missed by 0.4 eV per atom on average, and a compound carries its elements' errors in proportion.", "The states at the Fermi level are averaged over about 0.1 eV.", "A label such as Mg1 counts that element's sites, in the structure's order.", "The formation energy is relative to hcp Mg, fcc Pd (ferromagnetic in r²SCAN, unlike the real metal; the moments lower that metal by about 10 meV per Pd atom) and diamond Si."], "structure": {"cell": {"a": 4.324, "b": 13.04, "c": 6.401}, "sites": [["Mg", "2a", 0, 0, 0], ["Mg", "2d", 0, 0, 0.5], ["Mg", "4i", 0, 0.334, 0], ["Pd", "4l", 0, 0.5, 0.2641], ["Pd", "8n", 0, 0.1772, 0.2821], ["Si", "4j", 0, 0.3437, 0.5]], "relaxed_in": "r²SCAN", "before_relaxation": {"source": "a calculated one from the Alexandria database", "space_group": "Cmmm", "cell": {"a": 4.314, "b": 13.023, "c": 6.595}, "sites": [["Mg", "2a", 0, 0, 0], ["Mg", "2d", 0, 0, 0.5], ["Mg", "4i", 0, 0.3336, 0], ["Pd", "4l", 0, 0.5, 0.2632], ["Pd", "8n", 0, 0.1763, 0.284], ["Si", "4j", 0, 0.3436, 0.5]]}}, "values": {"formation_energy_eV_per_atom": -0.661, "energy_above_hull_meV_per_atom": 35, "cohesive_energy_eV_per_atom": 4.06, "band_gap_eV": 0.0, "states_at_fermi_level_per_eV_per_atom": 0.34, "unenhanced_sommerfeld_coefficient_mJ_per_K2_per_mol_of_atoms": 0.81, "density_g_per_cm3": 7.29, "volume_Å3_per_atom": 15.04, "magnetic_order": "none", "dimensions_of_bonding": 3, "is_polar": false, "nearest_neighbours_Å": {"Pd–Si": 2.54, "Mg–Pd": 2.64}, "neighbours": {"Mg1": "8 Pd (4 at 2.74 and 4 at 2.93 Å) and 6 Mg (4 at 3.06 and 2 at 3.20 Å)", "Mg2": "8 Pd (4 at 2.64 and 4 at 2.70 Å), 4 Si at 2.97 Å and 2 Mg at 3.20 Å", "Mg3": "8 Pd (2 at 2.73, 2 at 2.75 and 4 at 2.82 Å) and 4 Mg (2 at 3.06 and 2 at 3.08 Å)", "Pd1": "2 Si at 2.54 Å, 6 Mg (2 at 2.64, 2 at 2.74 and 2 at 2.75 Å) and 5 Pd (1 at 3.02 and 4 at 3.17 Å)", "Pd2": "3 Si (1 at 2.58 and 2 at 2.59 Å), 5 Mg at 2.70 to 2.93 Å and 5 Pd (1 at 2.79, 2 at 2.88 and 2 at 3.17 Å)", "Si": "8 Pd (2 at 2.54, 2 at 2.58 and 4 at 2.59 Å) and 2 Mg at 2.97 Å [2 more Mg at 3.20 Å]"}, "shortest_distances_of_other_pairs_Å": {"Si–Si": 3.26}, "lowest_mixture_of_other_formulas": [{"formula": "MgPd2Si", "space_group": "Cmcm", "share_of_atoms": 0.667, "formation_energy_eV_per_atom": -0.687, "structure_is_from": "OQMD"}, {"formula": "MgPd", "space_group": "Pm-3m", "share_of_atoms": 0.333, "formation_energy_eV_per_atom": -0.717, "structure_is_from": "the Materials Project"}], "energy_above_that_mixture_meV_per_atom": 35}, "notes_on_the_results": {"notes": ["Another structure of this formula, one built by analogy with a form of Mg₂Ni₃Si, in space group R-3m, lies 28 meV per atom below the crystal. That structure has a formation energy of −0.689 eV per atom and 16.0 Å³ per atom, and is listed with 6 atoms in its primitive cell. On its own mesh of k-points, that structure's gap is zero in r²SCAN.", "No lower state came from starting with parallel spins."]}, "run_times": {"relaxation_and_ground_state": ["The learned potential PET-MAD, first guess at the structure, which DFT may not use (12 atoms): 27 s on 4 vCPUs (Intel Xeon).", "r²SCAN single point, 5 runs (12 atoms): from 21 s (192 k-points, light settings) to 34 s (480 k-points) on 4 vCPUs (Intel Xeon), summing to 2.2 min.", "r²SCAN relaxation, 2 runs (12 atoms): 11 s (192 k-points, 5 steps) and 39 s (480 k-points, 6 steps) on 16 vCPUs (Intel Xeon).", "r²SCAN single point with band energies (12 atoms, 240 k-points, bands at 214 k-points): 25 s on 16 vCPUs (Intel Xeon).", "Together these used 31 vCPU-minutes."]}}